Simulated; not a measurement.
{"formula": "Hf2Pd2InBi", "space_group": "I-42d", "property": "surface energy and band edges", "of": {"face": "(1 0 1)", "terminations": ["HfBi, with Pd at 0.71 Å and HfIn at 1.43 Å beneath it as cut", "Pd, with HfBi at 0.73 Å, Pd at 1.44 Å and HfIn at 2.16 Å beneath it as cut"]}, "method": {"name": "r²SCAN on a slab, with HSE06 for the band edges that are marked so", "program": "dft", "known_error": "In our tests on ten faces, ionisation energies were on average 0.4 eV off in HSE06 and 0.8 in r²SCAN, and up to 1.1 and 1.7 too low (MgO), and seven faces' affinities 0.3 and 0.4 eV off on average, and up to 0.9 and 1.2; the surface energy is untested."}, "notes": ["The cut breaks 8.8 Hf–Bi (3.19 to 3.28 Å), 8.8 Hf–Pd (2.72 to 2.82 Å), 6.6 Pd–Bi (2.78 Å), 4.4 Hf–In (3.19 Å) and 2.2 Pd–In (2.76 Å) bonds per nm², for the two new faces together.", "The slab's two sides differ, so its energy and stress are their means, and any pair of numbers is in the order of the terminations.", "The slab is bare and stoichiometric. A learned potential (PET-OMat) chose its cut and starting positions, from which r²SCAN relaxed it, with its middle held. A reconstruction may have been missed.", "The remaining notes are on the crystal's structure and ground state.", "Without spin–orbit coupling, the gap in r²SCAN of a compound of Pb, Bi or Po can be far wider than the real one, as it is in PbTe and Bi₂Te₃."], "structure": {"cell": {"a": 6.383, "c": 12.807}, "sites": [["Hf", "8c", 0, 0, 0.2441], ["Pd", "8d", 0.2478, 0.25, 0.125], ["In", "4a", 0, 0, 0], ["Bi", "4b", 0, 0, 0.5]], "relaxed_in": "r²SCAN", "starting_structure": "a calculated one from the Open Quantum Materials Database", "slab": {"atoms": 36, "thickness_A": 17.1, "surface_cell": {"a": 6.38, "b": 7.83, "gamma": 114.0}}}, "values": {"mean_surface_energy_J_per_m2": 1.51, "ionisation_energy_eV": [4.09, 4.08], "electron_affinity_eV": [3.71, 3.7], "ionisation_energy_hse06_eV": [4.12, 4.1], "electron_affinity_hse06_eV": [3.66, 3.64], "mean_tensile_surface_stress_averaged_over_directions_N_per_m": 1.4, "outer_atoms_move_out_from_slab_middle_A": [{"Bi": 0.15, "Hf": -0.34}, {"Pd": -0.21}]}, "ground_state": {"method": "r²SCAN", "program": "dft", "energy_above_hull_meV_per_atom": 0, "magnetic_order": "none"}, "notes_on_the_results": {"notes": ["The values leave out spin–orbit coupling, which takes the crystal's gap from 0.38 to 0.38 eV, and can move both band edges.", "Another cut of this face gives 1.52 J/m²."]}, "run_times": {"this_property": ["The learned potential PET-OMat, first guess at the structure, which DFT may not use (12 atoms): 12 s on 4 vCPUs (AMD EPYC).", "The learned potential PET-OMat, screening and relaxations of candidate slabs, 4 runs (at most 128 atoms): from 20 s (1 face) to 5.8 min (13 faces) on 16 vCPUs, summing to 7.4 min.", "r²SCAN single point, 19 runs: from 30 s (24 atoms, 20 k-points, cell with vacuum) to 6.3 min (60 atoms, 49 k-points, cell with vacuum) on 16 vCPUs (Intel Xeon), summing to 40 min.", "r²SCAN single point, 6 runs: from 79 s (12 atoms, 150 k-points) to 2.3 min (24 atoms, 60 k-points) on 4 vCPUs (Intel Xeon), summing to 10 min.", "r²SCAN relaxation in a fixed cell, 13 runs (cell with vacuum): from 37 s (36 atoms, 9 k-points, 4 steps) to 4.5 min (60 atoms, 25 k-points, 4 steps) on 16 vCPUs (Intel Xeon), summing to 25 min.", "r²SCAN single point with band energies, 2 runs (cell with vacuum): 97 s (36 atoms, 20 k-points, bands at 20 k-points) and 6.7 min (72 atoms, 10 k-points, bands at 14 k-points) on 16 vCPUs (Intel Xeon).", "r²SCAN single point with band energies (12 atoms, 75 k-points, bands at 1 k-point): 24 s on 4 vCPUs (Intel Xeon).", "HSE06 single point with band energies (12 atoms, 75 k-points, bands at 1 k-point): 41 s on 16 vCPUs (Intel Xeon).", "HSE06 single point, 5 runs (cell with vacuum): from 2.7 min (24 atoms, 9 k-points) to 13 min (48 atoms, 6 k-points) on 16 vCPUs (Intel Xeon), summing to 29 min.", "Together these used 30 vCPU-hours.", "These runs were for 5 cuts of its faces together."]}}